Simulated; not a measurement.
{"material": "amorphous Ge₄₃Te₃₃Se₂₄", "family": "selector and phase-change alloys", "design": {"base": "Ge", "second": "Te", "second_percent": 33, "third": "Se", "third_percent": 24, "fourth": null, "fourth_percent": 0}, "nominal_atomic_percent": {"Ge": 43.0, "Se": 24.0, "Te": 33.0}, "method": "One cell of this glass, which learned potentials quenched from the melt and DFT then relaxed. One cell's values scatter about the glass's. The melts were cooled under a load, which was chosen to bring six trial glasses near their measured densities. So fast a quench leaves more disorder than a real glass has, and the composition may really crystallise or unmix. VASP then calculated the cells in r²SCAN+rVV10 at one k-point, without spin. A cell counts as relaxed if no force is over 0.15 eV/Å. A learned potential proposes how the ions follow a strain or a field, and directions in which it slides are pinned. That can leave one cell's modulus a fifth too high. The moduli are Voigt's averages, an upper bound. Neighbours are counted within 0.4 Å of the sum of their covalent radii but not across four-membered rings, and their means are over the atoms. The mean bond length averages each kind of bond's median. The formation energy is from the elements' crystals and molecules, whose runs had their own cutoff and k-meshes, with no correction. The electrons' responses are plain r²SCAN's. The spectrum is of independent electrons on a finer mesh, with the empty bands raised by HSE06's shift. Tauc's line is fitted where α is 100,000 to 400,000 per cm. The index is at 1550 nm, from that spectrum alone. The index leaves out the defects' absorption, below the Tauc gap or under 0.25 eV in r²SCAN. A nearly gapless cell's index can be a fifth from the others'.", "check_against_measurements": {"summary": "Against measurements on chalcogenide films and glasses, this method's mean error, and its root-mean-square error in a change, were: density 3% low and 4% (32 cases, and 1 with no value); Young's modulus 14% low and 20% (32 cases); index 7% high and 11% (18 cases); dielectric constant κ 4% high and 24% (8 cases, and 2 with no value); Tauc gap 22% low and 29% (27 cases). Over amorphous materials of all sorts, they were 1% high and 2% for 50 bond lengths, and 1% high and 13% for 53 coordination numbers. Between like materials the Tauc gap did no better than predicting no change. There were too few cases to judge dielectric constant κ. No formation energy or thermal conductivity was compared.", "properties": {"density": {"bar": "met", "least_change_taken_as_resolved": "10%"}, "Young's modulus": {"bar": "missed, with an error in a change of 20%, against a bar of 13% and 44% for predicting no change", "least_change_taken_as_resolved": "22%"}, "refractive index": {"bar": "missed, with an error in a change of 11%, against a bar of 3.5% and 22% for predicting no change", "least_change_taken_as_resolved": "13%"}, "mean bond length": {"bar": "missed, with an error in a change of 2.7% among films, against a bar of 2% and 22% for predicting no change", "least_change_taken_as_resolved": "4%"}, "mean coordination number": {"bar": "missed, with an error in a change of 13% (15% among films), against a bar of 10% and 69% for predicting no change", "least_change_taken_as_resolved": "17%"}}, "failed": {"Tauc gap, between like materials": "an error in a change of 29%, against a bar of 9% and 24% for predicting no change"}}, "atoms_in_the_cell": {"Ge": 43, "Se": 24, "Te": 33}, "density_g_per_cm3": 5.104, "youngs_modulus_gpa": 22.129, "mean_coordination": 2.86, "mean_bond_length_angstrom": 2.616, "formation_energy_ev_per_atom": -0.028, "bulk_modulus_gpa": 16.737, "shear_modulus_gpa": 8.646, "failures": [], "structure_from_the_learned_potential": {"cubic_cell_side_angstrom": 14.343, "positions_angstrom": {"Ge": [[1.918, 0.285, 11.704], [11.759, 6.229, 14.072], [6.107, 7.95, 9.658], [3.137, 12.781, 0.511], [3.618, 3.57, 3.997], [5.775, 14.201, 5.58], [6.813, 3.251, 6.446], [0.099, 5.332, 2.413], [12.312, 7.978, 6.079], [3.895, 12.481, 2.958], [9.887, 3.788, 1.456], [9.609, 7.157, 2.206], [3.259, 3.836, 1.413], [1.902, 7.592, 9.624], [2.978, 4.525, 7.575], [10.758, 12.076, 5.957], [10.014, 6.397, 7.941], [12.324, 11.408, 3.968], [5.23, 9.583, 12.584], [5.312, 7.204, 0.711], [12.149, 2.891, 0.721], [1.584, 4.593, 11.376], [6.639, 5.353, 3.481], [1.896, 10.898, 11.663], [2.776, 12.1, 6.285], [13.617, 5.916, 8.471], [11.0, 0.761, 11.916], [5.863, 10.472, 5.189], [4.51, 6.22, 6.383], [9.519, 0.12, 1.021], [9.634, 1.448, 4.581], [9.349, 2.862, 9.528], [3.203, 1.917, 14.181], [13.216, 10.112, 14.031], [10.861, 0.753, 8.315], [3.134, 8.91, 1.01], [13.706, 13.997, 6.547], [0.759, 6.056, 4.773], [9.1, 6.078, 11.137], [9.221, 13.393, 11.504], [9.594, 10.184, 13.334], [7.136, 2.105, 12.123], [0.15, 13.757, 10.13]], "Se": [[0.117, 6.816, 10.949], [9.512, 4.948, 3.507], [5.162, 12.054, 7.082], [8.224, 2.137, 1.066], [8.671, 7.923, 9.475], [11.318, 11.295, 0.43], [9.11, 3.27, 6.992], [4.752, 0.336, 0.654], [12.533, 6.739, 1.903], [1.539, 3.739, 5.373], [6.5, 7.638, 12.945], [11.932, 8.081, 8.408], [9.385, 5.628, 14.304], [10.938, 4.926, 9.79], [2.829, 8.881, 12.701], [3.436, 12.724, 11.861], [9.944, 13.671, 3.145], [1.098, 0.796, 13.921], [6.836, 5.648, 6.308], [9.685, 2.669, 12.292], [12.722, 5.663, 5.649], [14.014, 11.505, 12.253], [1.318, 7.065, 7.381], [14.102, 13.113, 4.385]], "Te": [[7.024, 8.009, 2.656], [3.155, 0.018, 4.663], [12.261, 12.471, 8.153], [7.122, 4.271, 10.343], [1.561, 0.034, 7.918], [3.842, 6.303, 3.852], [13.876, 2.756, 2.592], [10.125, 11.127, 10.785], [0.851, 3.458, 9.012], [1.807, 10.164, 9.205], [0.518, 9.844, 1.605], [9.895, 8.183, 5.077], [12.355, 1.846, 6.343], [5.211, 10.853, 0.518], [3.273, 10.152, 4.076], [6.849, 2.195, 4.085], [11.989, 0.328, 0.027], [11.71, 8.318, 12.543], [12.908, 4.21, 12.967], [5.902, 10.583, 10.374], [5.715, 4.543, 0.686], [4.798, 8.584, 7.318], [3.764, 2.219, 11.612], [3.774, 5.879, 10.239], [13.917, 9.854, 5.49], [13.017, 1.674, 10.385], [4.772, 2.362, 7.797], [8.966, 13.984, 6.497], [6.503, 12.653, 3.414], [8.051, 12.965, 13.839], [8.977, 10.279, 6.576], [7.439, 0.269, 10.078], [1.794, 5.765, 0.443]]}}, "structure_relaxed_by_dft": {"cubic_cell_side_angstrom": 14.427, "positions_angstrom": {"Ge": [[2.011, 0.332, 11.684], [11.916, 6.371, 14.124], [6.396, 7.88, 9.906], [3.351, 12.787, 0.443], [3.575, 3.434, 4.086], [5.439, 14.387, 5.591], [6.73, 3.178, 6.47], [0.161, 5.363, 2.392], [12.353, 8.068, 5.956], [3.867, 12.459, 2.999], [10.042, 3.804, 1.443], [9.762, 6.983, 2.477], [3.297, 3.755, 1.476], [1.877, 7.659, 9.67], [2.858, 4.697, 7.491], [10.731, 11.979, 6.086], [9.926, 6.692, 8.031], [12.356, 11.382, 3.983], [5.258, 9.617, 12.718], [5.374, 7.222, 0.732], [12.295, 2.968, 0.669], [1.634, 4.66, 11.403], [6.602, 5.256, 3.493], [1.942, 11.038, 11.738], [2.446, 12.293, 6.294], [13.667, 5.942, 8.411], [11.052, 0.855, 12.001], [5.661, 10.657, 5.507], [4.609, 6.282, 6.446], [9.651, 0.113, 1.011], [9.636, 1.289, 4.577], [9.31, 2.866, 9.49], [3.291, 1.873, 14.273], [13.32, 10.271, 14.126], [10.821, 0.607, 8.318], [3.058, 8.985, 1.126], [13.685, 14.096, 6.46], [0.739, 6.229, 4.713], [9.373, 5.768, 11.279], [9.3, 13.554, 11.564], [9.739, 10.272, 13.294], [7.118, 2.184, 12.19], [0.184, 13.858, 10.127]], "Se": [[0.055, 6.787, 10.901], [9.688, 4.742, 3.579], [4.777, 12.321, 7.243], [8.374, 2.14, 1.094], [8.948, 7.938, 10.006], [11.364, 11.392, 0.425], [9.039, 3.085, 6.986], [4.882, 0.32, 0.679], [12.738, 6.834, 1.869], [1.454, 3.887, 5.418], [6.553, 7.657, 13.022], [12.021, 8.133, 8.323], [9.524, 5.796, 0.092], [10.975, 4.881, 9.5], [2.8, 9.025, 12.852], [3.542, 12.822, 11.826], [9.965, 13.619, 3.1], [1.2, 0.758, 13.94], [6.878, 5.56, 6.463], [9.72, 2.75, 12.396], [12.835, 5.77, 5.551], [14.178, 11.746, 12.417], [1.336, 7.126, 7.409], [13.998, 13.271, 4.264]], "Te": [[7.158, 7.863, 2.721], [2.938, 0.043, 4.516], [12.348, 12.58, 8.174], [7.134, 4.314, 10.354], [1.492, 0.117, 7.833], [3.953, 6.227, 3.909], [13.96, 2.782, 2.591], [10.293, 11.349, 10.766], [1.042, 3.475, 9.036], [1.706, 10.238, 9.3], [0.485, 10.008, 1.682], [10.083, 8.703, 4.719], [12.263, 1.834, 6.38], [5.387, 10.854, 0.566], [3.333, 10.085, 4.135], [6.764, 2.053, 4.122], [12.104, 0.403, 14.422], [11.944, 8.476, 12.567], [13.038, 4.335, 13.0], [5.995, 10.546, 10.477], [5.791, 4.526, 0.786], [4.952, 8.61, 7.523], [3.884, 2.287, 11.722], [3.799, 6.005, 10.29], [14.055, 9.906, 5.496], [13.01, 1.637, 10.392], [4.604, 2.374, 7.734], [8.904, 13.915, 6.495], [6.452, 12.723, 3.632], [8.183, 12.996, 13.902], [9.127, 10.083, 6.973], [7.413, 0.315, 10.202], [1.912, 5.779, 0.479]]}}, "run_times": ["melt and quench on a learned NEP in LAMMPS, and an anneal on PET-MAD-S 1.6, 6 runs (100 atoms): 943 to 1,061 s each on 4 vCPUs (AMD EPYC).", "r²SCAN+rVV10 relaxation in VASP, 6 runs (100 atoms): 736 to 1,745 s each on 16 vCPUs (AMD EPYC, Intel Xeon).", "r²SCAN response to a field in VASP, 2 runs (100 atoms): 1,651 to 2,899 s each on 16 vCPUs (AMD EPYC).", "r²SCAN+rVV10 force constants in VASP, 2 runs (100 atoms): 576 to 653 s each on 16 vCPUs (AMD EPYC, Intel Xeon).", "r²SCAN+rVV10 elastic constants in VASP, 6 runs (100 atoms): 733 to 986 s each on 16 vCPUs (AMD EPYC, Intel Xeon).", "HSE06 levels in VASP, 4 runs (100 atoms): 158 to 275 s each on 16 vCPUs (AMD EPYC, Intel Xeon).", "r²SCAN optical spectrum in VASP, 4 runs (100 atoms): 561 to 735 s each on 16 vCPUs (AMD EPYC).", "r²SCAN response to a field in VASP, with no result, 2 runs: 56 to 133 s each on 16 vCPUs (AMD EPYC, Intel Xeon)."]}